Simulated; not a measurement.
{"formula": "Cs2NaCmF6", "space_group": "Fm-3m", "property": "refractive index and optical absorption", "method": {"name": "r²SCAN by independent particles, moved to HSE06's gap, without excitons, local fields, phonons or spin–orbit coupling", "program": "dft", "known_error": "We have no test on magnets, and in our tests on 54 other crystals with direct gaps over 1.2 eV, it missed the refractive index measured below the gap by 3% on average."}, "notes": ["In a magnet one shift for all transitions is crude, and those within an ion's own shell, which colour many such crystals, are missing. If p, d or f levels of Cm form a band edge, spin–orbit coupling mixes them, which can brighten a weak or forbidden transition, though not one that parity forbids. r²SCAN misplaces the f levels of Cm, so the transitions from or to them are unreliable.", "Spin–orbit coupling, which is left out, narrows the band gap by an estimated 0.73 eV, and may move the onsets by as much.", "The onsets share the error of HSE06's gap. We have no test on such magnets, and in our tests on four magnetic dioxides of actinides HSE06 missed the measured gap by 0.3 eV on average.", "The remaining notes are on the crystal's structure and ground state.", "Nearly all the compounds of Cm from which the hull is built are copies of like elements' compounds, so a missing competing phase is likelier than usual.", "The gap of a halide in r²SCAN is typically 25 to 35% too narrow, by our tests.", "With spin–orbit coupling a gap in r²SCAN is usually too narrow, so it needn't be nearer the real one than the gap without.", "r²SCAN can choose the wrong magnetic order, or give one to a crystal that really has none."], "caution": "The crystal's structure or ground state is in some doubt; see the notes after the results.", "values": {"refractive_index_at_long_wavelengths": 1.52, "electronic_permittivity": 2.31, "refractive_index_at_589_nm": 1.53, "abbe_number": 81, "onset_of_direct_absorption_at_1_per_μm_eV": 7.76, "onset_above_band_gap_eV": 1.26, "onset_of_direct_absorption_at_10_per_μm_eV": 7.81, "direct_absorption_at_589_nm_per_μm": 0, "efficiency_of_an_ideal_solar_cell_0.5_μm_thick_by_direct_absorption_percent": 0.0}, "structure": {"cell": {"a": 9.166}, "sites": [["Cs", "8c", 0.25, 0.25, 0.25], ["Na", "4a", 0, 0, 0], ["Cm", "4b", 0.5, 0.5, 0.5], ["F", "24e", 0.2522, 0, 0]], "relaxed_in": "r²SCAN", "starting_structure": "a guess, made by putting other elements into another crystal's structure, with its cell estimated from like compounds, by learned potentials and a fit to DFT's volumes"}, "ground_state": {"method": "r²SCAN", "program": "dft", "energy_above_hull_meV_per_atom": 7, "magnetic_order": "ferromagnetic", "kind_of_order_is_decided_in_this_method": false}, "notes_on_the_results": {"notes": ["Every transition is moved up by 1.62 eV, which makes the least direct gap 6.49 eV, as in HSE06. That is also its band gap.", "The transition across r²SCAN's least direct gap, at Γ, is weak: its Kane energy 2|p|²/m is 0.41 eV, as a mean over polarisations. That is summed over the 3 transitions within about 0.03 eV of the lowest. The first transition at that point whose mean Kane energy is 1 eV or more lies 1.32 eV higher.", "Direct absorption that is under 1 per μm, but can still matter in a thick piece, begins at the least direct gap of 6.49 eV.", "Up to 13 eV, the mean ε₂, smoothed by 0.1 eV, has peaks of 0.91 at 7.9 eV, 1.4 at 8.4 eV and 3.1 at 11.8 eV.", "The remaining notes are on the crystal's structure and ground state.", "The magnetic order is undecided, since the lowest states are too close to rank with confidence."]}, "run_times": {"this_property": ["HSE06 single point with band energies (10 atoms, 3×3×3 k-mesh, bands at 3 k-points, spin-polarised): 50 s on 16 vCPUs (Intel Xeon).", "r²SCAN single point with independent-particle optics, 2 runs (10 atoms, 6×6×6 k-mesh, spin-polarised): 29 s (1 k-point for the optics, 35 empty bands) and 3.5 min (50 empty bands, k·p interpolation between the k-points) on 4 vCPUs (Intel Xeon).", "Together these used 29 vCPU-minutes."]}}